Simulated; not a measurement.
{"formula": "AgAlSe2", "space_group": "I-42d", "property": "relaxed structure and ground state", "method": {"name": "PBE+D3", "program": "dft", "in_general": "The crystal is relaxed with density functional theory in a plane-wave PAW code, using PBE+D3, with spin. That is PBE, a GGA functional, with the D3(BJ) correction for dispersion forces. DFT starts from a learned potential's guess (PET-MAD or PET-OMat) where that lies near the starting structure, and from the starting structure too where the guess goes far. A few collinear magnetic orders are tried wherever a moment survives, and the relaxation keeps the starting symmetry unless such an order lowers it. All this is at 0 K, for perfectly ordered crystals, without zero-point energy, spin–orbit coupling or a Hubbard U."}, "structure": {"cell": {"a": 5.958, "c": 10.916}, "sites": [["Ag", "4a", 0, 0, 0], ["Al", "4b", 0, 0, 0.5], ["Se", "8d", 0.2836, 0.25, 0.125]], "relaxed_in": "PBE+D3", "starting_structure": "a measured one from the Crystallography Open Database", "before_relaxation": {"space_group": "I-42d", "cell": {"a": 5.956, "c": 10.75}, "sites": [["Ag", "4a", 0, 0, 0], ["Al", "4b", 0, 0, 0.5], ["Se", "8d", 0.27, 0.25, 0.125]]}}, "values": {"volume_Å3_per_atom": 24.22, "density_g_per_cm3": 5.02, "formation_energy_eV_per_atom": -0.553, "band_gap_eV": 1.23, "least_direct_gap_eV": 1.23, "magnetic_order": "none"}, "measured": ["Measured at an unlisted temperature: a = 5.956 Å and c = 10.750 Å (Hahn et al., Zeitschrift für anorganische und allgemeine Chemie, 1953; COD 1509160). The relaxed volume is 1.6% larger. In the measured cell, the relaxed fractional coordinates put every atom within 0.09 Å of its measured place."], "notes_on_the_results": {"notes": ["Relaxed AgAlSe₂: space group I-42d, 8 atoms in the primitive cell, 24.22 Å³ per atom, 5.02 g/cm³", "Neighbours: Ag has 4 Se at 2.63 Å [AgSe₄ tetrahedron, angles 106 to 118°]. Al has 4 Se at 2.40 Å [AlSe₄ tetrahedron]. Se has 2 Al at 2.40 Å and 2 Ag at 2.63 Å.", "Formation energy: −0.553 eV per atom, from fcc Ag (space group Fm-3m), fcc Al (space group Fm-3m) and trigonal Se (space group P3_121).", "Magnetism: no moments survive from a start with parallel spins.", "Band gap (PBE+D3): 1.23 eV, direct, at Γ."]}, "run_times": {"this_calculation": ["PBE+D3 single point, 2 runs (8 atoms): 7 s (75 k-points, spin-polarised) and 7 s (200 k-points) on 4 vCPUs (AMD EPYC).", "PBE+D3 relaxation (8 atoms, 75 k-points, 4 steps): 8 s on 4 vCPUs (AMD EPYC).", "PBE+D3 single point with band energies, 2 runs (8 atoms, 75 k-points): 5 s (bands at 3 k-points) and 15 s (bands at 49 k-points) on 4 vCPUs (Intel Xeon).", "s-dftd3, D3 dispersion energies at several volumes (8 atoms): 1 s on 4 vCPUs (Intel Xeon).", "Together these used 2.9 vCPU-minutes."]}}